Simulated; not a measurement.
{"formula": "Sc2Au2Zn", "space_group": "P4/mbm", "property": "electric field gradients and quadrupole couplings", "method": {"name": "r²SCAN", "program": "dft", "known_error": "These runs use's own PAW data, which differ from the ground state's."}, "notes": ["The gradients are for atoms at rest. Vzz is the tensor's principal value of largest size. A coupling is the size of eQVzz/h, for the isotope's tabulated quadrupole moment Q (Stone, IAEA, INDC(NDS)-0833, 2021).", "Spin–orbit coupling is left out, which can move the gradients at and beside Au. In our tests it moved some heavy elements' by next to nothing, and Bi's in Bi₂Se₃ by over half."], "caution": "Some of these results are doubtful; see the notes after them.", "values": {"sites": {"Sc": {"Vzz_1e21_V_per_m2": 3.15, "asymmetry": 0.33, "isotope": "45Sc", "quadrupole_coupling_size_MHz": 16.8, "highest_NQR_line_MHz": 3.55}, "Au": {"Vzz_1e21_V_per_m2": 20.1, "asymmetry": 0.5, "Vzz_axis": "along c", "isotope": "197Au", "quadrupole_coupling_size_MHz": 266, "highest_NQR_line_MHz": 138}, "Zn": {"Vzz_1e21_V_per_m2": 6.07, "asymmetry": 0.0, "isotope": "67Zn", "quadrupole_coupling_size_MHz": 17.9, "highest_NQR_line_MHz": 5.37}}}, "structure": {"cell": {"a": 7.441, "c": 3.505}, "sites": [["Sc", "4g", 0.166, 0.666, 0], ["Au", "4h", 0.3644, 0.8644, 0.5], ["Zn", "2b", 0, 0, 0.5]], "relaxed_in": "r²SCAN", "starting_structure": "a calculated one from the Alexandria database"}, "ground_state": {"method": "r²SCAN", "program": "dft", "energy_above_hull_meV_per_atom": 73, "magnetic_order": "none"}, "notes_on_the_results": {"notes": ["By Löwdin's projections in the DFT code, Au's d orbitals hold 9.59 electrons, and dxy + dx²−y² − (dxz + dyz)/2 − dz² is 0.00, with z along the axis of Vzz. These counts move charge from anions to cations, so they compare only between sites with like neighbours, and to about 0.03 electron. A positive imbalance makes Vzz more positive, but uneven p orbitals, which aren't counted, often outweigh it.", "The gradient at Au is less sure than the known error says. Those of linear gold(I) were 11 to 38% too small, and those of square-planar gold(III) up to 1.9 mm/s off, most of all where the measured one is near zero.", "At Sc and Zn, a coarser mesh of k-points may change the gradient by up to a quarter, or by 0.04 × 10²¹ V/m² where it is small."]}, "run_times": {"this_property": ["r²SCAN single point with electric field gradients (10 atoms, 2,106 k-points): 1.7 min on 4 vCPUs (Intel Xeon).", "r²SCAN single point with electric field gradients on a coarser k-mesh as a check (10 atoms, 980 k-points): 52 s on 4 vCPUs (Intel Xeon).", "r²SCAN single point (10 atoms, 448 k-points): 20 s on 4 vCPUs (AMD EPYC).", "Together these used 12 vCPU-minutes."]}}